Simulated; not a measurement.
{"formula": "LuY3O6", "space_group": "C2", "property": "point defect", "of": {"defect": "Mg on Lu's site", "site": ["Lu", "4c", 0.249, 0.2819, 0.2166]}, "method": {"name": "DD-RSH-CAM supercell at one k-point, with the atoms held where r²SCAN left them after a search in PBEsol, and corrected for its size", "program": "VASP 6.6.1, with our DFT code for the band gap and the permittivities, and pydefect 0.10.1 for the correction", "known_error": "Four deep acceptors' levels were 0.4 to 1.2 eV deeper than measured."}, "notes": ["VASP then ran DD-RSH-CAM on four of the defect's structures and on the perfect cell, with the atoms held. Those are the states that were stable in r²SCAN or might become so, and the hybrid hasn't tested any other charge. The valence-band top is the perfect cell's highest level, moved by r²SCAN's step from its k-point to the true top, and the gap of 7.0 eV is DD-RSH-CAM's by our DFT code. DD-RSH-CAM's share of exact exchange falls from 100% at short range to 26% at long range, which is the inverse of the crystal's electronic permittivity, and is half way between at 0.3 Å.", "This Mg has no valence electron left to give once the defect's charge is −1, so at +1 the further holes are on the host's atoms. Only the nearest neighbours are listed, so longer bonds may be left out.", "In our tests on nine oxides of Zn, Cd or main-group metals, DD-RSH-CAM's gap was always wider than the measured one, by 0.7 eV on average. So this gap may be too wide, and levels may lie nearer one edge or both than is given.", "The remaining notes are on the crystal's structure and ground state.", "The gap in r²SCAN is typically 20 to 30% too narrow, by our tests."], "caution": "Some of these results are doubtful; see the notes after them.", "values": {"host_band_gap_eV": 7.02, "stable_charges": [1, -1], "further_charges_may_be_stable": true, "transition_levels": [{"charges": "+1/-1", "above_valence_band_eV": 2.2, "below_conduction_band_eV": 4.83}]}, "structure": {"cell": {"a": 14.913, "b": 10.548, "c": 10.543, "beta": 134.99}, "sites": [["Lu", "2a", 0, 0, 0], ["Lu", "2a", 0, 0.498, 0], ["Lu", "4c", 0.249, 0.2819, 0.2166], ["Y", "2b", 0, 0.0636, 0.5], ["Y", "2b", 0, 0.5656, 0.5], ["Y", "4c", 0.0009, 0.2808, 0.2478], ["Y", "4c", 0.0005, 0.7827, 0.7504], ["Y", "4c", 0.2174, 0.5319, 0.4671], ["Y", "4c", 0.2187, 0.0319, 0.969], ["Y", "4c", 0.249, 0.7819, 0.2809], ["O", "4c", 0.0959, 0.6501, 0.2038], ["O", "4c", 0.0981, 0.4119, 0.4879], ["O", "4c", 0.0995, 0.1517, 0.995], ["O", "4c", 0.1017, 0.9104, 0.7087], ["O", "4c", 0.128, 0.9249, 0.2778], ["O", "4c", 0.1285, 0.423, 0.9793], ["O", "4c", 0.1301, 0.1409, 0.4787], ["O", "4c", 0.1305, 0.6427, 0.7814], ["O", "4c", 0.1395, 0.8818, 0.0202], ["O", "4c", 0.1409, 0.1842, 0.7626], ["O", "4c", 0.1417, 0.3798, 0.2587], ["O", "4c", 0.1432, 0.6863, 0.5239]], "relaxed_in": "r²SCAN", "starting_structure": "a guess, made by putting other elements into another crystal's structure, and relaxing or resizing it with learned potentials"}, "ground_state": {"method": "r²SCAN", "program": "our DFT code", "energy_above_hull_meV_per_atom": 2, "magnetic_order": "none"}, "notes_on_the_results": {"notes": ["Charges from +1 to −1 were calculated, in a supercell of 80 atoms whose images lie 10.5 Å apart. There, at one mean-value k-point, away from Γ, VASP relaxed eleven defect structures with PBEsol, and then, with r²SCAN, the best at each charge that the defect held. A relaxation stops, often at its first step in the second functional, once it is predicted to gain under 4 meV more in the first or 8 meV in the second, and that gain is counted. One that runs out of steps may have up to 50 meV left. The size correction (after Kumagai and Oba) uses a static permittivity of 12.7 to 12.9 by axis. Of three sites it is on the one that is lowest at a charge of −1, by 0.01 and 0.02 eV in PBEsol. Its other charges were started only there, and on another site its levels may differ.", "As the Fermi level rises through the gap, the defect's charge goes from +1 to −1. (+1/−1) lies 2.20 eV above the valence-band top and 4.83 eV below the conduction-band bottom. It takes more than one electron at once, but there the charge 0 lies 0.02 eV higher, so near that a negative U isn't shown.", "Counting from the valence-band top, the study from r²SCAN's energies, in HSE06's gap of 5.6 eV, has (+1/0) unsettled at 0.86 eV; (0/−1) at 1.18 eV. That puts (0/−1) 4.41 eV below HSE06's conduction-band bottom. That study's energy at a charge of 0 isn't plain r²SCAN's, whose self-interaction tends to spread a carrier. The trapped hole's energy is taken from its orbital, as calculated in the same structure without that carrier.", "At a charge of −1, it has 6 O at 2.13 to 2.36 Å, where Lu had 6 O at 2.20 to 2.31 Å. At a charge of +1, it has 6 O at 2.11 to 2.17 Å, where Lu had 6 O at 2.20 to 2.31 Å, and 2 O atoms have moved 0.7 to 0.9 Å off their sites, and two O have formed a bond of 1.53 Å.", "At a charge of +1, DD-RSH-CAM leaves a force of 1.2 eV/Å, net of any in the perfect cell, on an atom, so that state might gain up to some tenths of an eV by relaxing. With self-interaction taken out, the study in r²SCAN traps a hole 1.18 eV from the valence-band top, at a charge of 0. Methods can differ by half an eV or more on such a carrier, even on one structure."]}, "run_times": {"this_property": ["Our DFT code, r²SCAN DFPT permittivity and Born charges with their ground state (40 atoms, 24 k-points, further k-points of its own for the field's response): 58 s on 16 vCPUs (AMD EPYC).", "Our DFT code, RPA@r²SCAN dielectric matrix at one q-point with its ground state (40 atoms, 1 k-point, 2,447 empty bands, 100 eV screening cutoff): 45 s on 16 vCPUs (AMD EPYC).", "Our DFT code, DD-RSH-CAM single point (40 atoms, 2×2×2 k-mesh): 2.1 min on 16 vCPUs (AMD EPYC).", "Our DFT code, DD-RSH-CAM's screened stand-in single point with band energies (40 atoms, 2×2×2 k-mesh, bands at 2 k-points): 3.7 min on 16 vCPUs (AMD EPYC).", "Our DFT code, r²SCAN single point (40 atoms, 24 k-points): 16 s on 16 vCPUs (AMD EPYC).", "Our DFT code, HSE06 single point with band energies (40 atoms, 2×2×2 k-mesh, bands at 2 k-points): 5.1 min on 16 vCPUs (AMD EPYC).", "Our DFT code, r²SCAN single point with band energies (40 atoms, 32 k-points, bands at 4 k-points): 25 s on 16 vCPUs (AMD EPYC).", "Our DFT code, r²SCAN DFPT Γ-point phonons, permittivity and Born charges with their ground state (40 atoms, 24 k-points, further k-points of its own for the field's response): 5.0 min on 16 vCPUs (AMD EPYC).", "pydefect, finite-size charge corrections, 20 runs: 2 to 4 s each on 4 vCPUs, summing to 47 s.", "Its runs, timed or not, include those on the perfect crystal, and the semilocal search for the defect's structures."]}}